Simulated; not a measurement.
{"series": "Exchange of hydroxide, oxide or water for C₆H₆O₂, to give M(V) with 1 × catecholate, at a net charge of 0", "what_changes": "the element M", "about": "These values are gathered from the members' own records, and the series may have further members that aren't given here. A pair of members is compared in the methods that have both. The methods disagree on it if two put it in opposite orders, each by more than any stated margin, and it's otherwise too close to tell if one is within that margin. Signs are counted likewise. A percentage is null where the mean size is within the margin. Agreement between methods doesn't show that they're right.", "quantities": [{"quantity": "log₁₀ K of exchange, with 12 outer waters", "methods_and_checks": ["Single points in def2-TZVPD and SMD water, with any CCSD(T) in a local approximation (DLPNO) and near its basis limit, on B3LYP-D4's structures and vibrations of the lowest forms that a learned potential proposed, at 25 °C. Any CCSD(T) has ωB97M-V's outer waters. All methods share their arrangements, which scatter by about 6 kJ/mol a solute, so small differences between members may be chance. We found too few measured constants of this sort to check it. As a rough guide, this is the check of our binding constants. Against 553 binding constants that were measured, or follow from measured constants, ωB97M-V's values with 12 outer waters were 2.5 powers of ten off on average (50% of their mean size), with a mean error of +1.8.", {"for": ["V", "Nb", "Ta"], "about": "The local approximation can err more for a metal's oxo ions than for other species. On seven such reactions it was within 0.04 eV of canonical CCSD(T) for four, and off by 1.0, 2.2 and 2.3 powers of ten for the rest, the last being for HMnO₄'s pKa with no outer waters, which it puts at −2.0 against the canonical −4.3 (about 50% off)."}], "members": [{"member": "V", "note": "[VO(OH)₃] + C₆H₆O₂ ⇌ [VO(C₆H₅O₂)(OH)₂] + H₂O. Its record lists a doubt.", "ωB97M-V": -0.2, "PBE0-D3(BJ)": 0.7, "r²SCAN-D4": 0.3}, {"member": "Nb", "note": "[NbO(OH)₃(H₂O)₂] + C₆H₆O₂ ⇌ [NbO(C₆H₅O₂)(OH)₂(H₂O)] + 2 H₂O.", "ωB97M-V": 4.3, "PBE0-D3(BJ)": 6.4, "r²SCAN-D4": 5.0, "CCSD(T)": 5.2}, {"member": "Mo", "note": "[MoO(OH)₃(H₂O)] + C₆H₆O₂ ⇌ [MoO(C₆H₄O₂)(OH)(H₂O)₂] + H₂O.", "ωB97M-V": 3.2, "PBE0-D3(BJ)": 3.4, "r²SCAN-D4": 3.5}, {"member": "Ta", "note": "[TaO(OH)₃(H₂O)₂] + C₆H₆O₂ ⇌ [Ta(C₆H₄O₂)(OH)₃(H₂O)] + 2 H₂O.", "ωB97M-V": 5.1, "PBE0-D3(BJ)": 7.6, "r²SCAN-D4": 6.7}, {"member": "W", "note": "[WO(OH)₃(H₂O)₂] + C₆H₆O₂ ⇌ [WO(C₆H₄O₂)(OH)(H₂O)₂] + 2 H₂O.", "ωB97M-V": 5.0, "PBE0-D3(BJ)": 7.4, "r²SCAN-D4": 6.0}]}, {"quantity": "log₁₀ K of exchange, with no outer waters", "methods_and_checks": ["Single points in def2-TZVPD and SMD water, with any CCSD(T) in a local approximation (DLPNO) and near its basis limit, on B3LYP-D4's structures and vibrations of the lowest forms that a learned potential proposed, at 25 °C. Each species' form was chosen by ωB97M-V, allowing for outer waters, and so needn't be its lowest without them, or in another method. We found too few measured constants of this sort to check it. As a rough guide, this is the check of our binding constants. Against 553 binding constants that were measured, or follow from measured constants, ωB97M-V's values with no outer waters were 9.3 powers of ten off on average (185% of their mean size), with a mean error of +9.3.", {"for": ["V", "Nb", "Ta"], "about": "The local approximation can err more for a metal's oxo ions than for other species. On seven such reactions it was within 0.04 eV of canonical CCSD(T) for four, and off by 1.0, 2.2 and 2.3 powers of ten for the rest, the last being for HMnO₄'s pKa with no outer waters, which it puts at −2.0 against the canonical −4.3 (about 50% off)."}], "members": [{"member": "V", "note": "[VO(OH)₃] + C₆H₆O₂ ⇌ [VO(C₆H₅O₂)(OH)₂] + H₂O. Its record lists a doubt.", "ωB97M-V": -1.9, "PBE0-D3(BJ)": -1.4, "r²SCAN-D4": -1.1, "LC-ωPBE-D3(BJ)": -1.7}, {"member": "Nb", "note": "[NbO(OH)₃(H₂O)₂] + C₆H₆O₂ ⇌ [NbO(C₆H₅O₂)(OH)₂(H₂O)] + 2 H₂O.", "ωB97M-V": 2.6, "PBE0-D3(BJ)": 3.3, "r²SCAN-D4": 2.7, "LC-ωPBE-D3(BJ)": 3.4, "CCSD(T)": 3.4}, {"member": "Mo", "note": "[MoO(OH)₃(H₂O)] + C₆H₆O₂ ⇌ [MoO(C₆H₄O₂)(OH)(H₂O)] + 2 H₂O.", "ωB97M-V": 4.6, "PBE0-D3(BJ)": 5.2, "r²SCAN-D4": 4.9, "LC-ωPBE-D3(BJ)": 5.4}, {"member": "Ta", "note": "[TaO(OH)₃(H₂O)₂] + C₆H₆O₂ ⇌ [Ta(C₆H₄O₂)(OH)₃(H₂O)] + 2 H₂O.", "ωB97M-V": 8.5, "PBE0-D3(BJ)": 9.0, "r²SCAN-D4": 9.0, "LC-ωPBE-D3(BJ)": 9.3}, {"member": "W", "note": "[WO(OH)₃(H₂O)₂] + C₆H₆O₂ ⇌ [WO(C₆H₄O₂)(OH)(H₂O)₂] + 2 H₂O.", "ωB97M-V": 5.4, "PBE0-D3(BJ)": 6.0, "r²SCAN-D4": 5.7, "LC-ωPBE-D3(BJ)": 6.0}]}, {"quantity": "the product's shortest bond from the centre to that ligand, in Å", "methods_and_checks": ["B3LYP-D4 in C-PCM water, with no outer waters. Each species' form was chosen by ωB97M-V, allowing for outer waters, and so needn't be its lowest without them, or in another method."], "members": [{"member": "V", "note": "In [VO(C₆H₅O₂)(OH)₂].", "B3LYP-D4": 1.778}, {"member": "Nb", "note": "In [NbO(C₆H₅O₂)(OH)₂(H₂O)].", "B3LYP-D4": 2.006}, {"member": "Mo", "note": "In [MoO(C₆H₄O₂)(OH)(H₂O)].", "B3LYP-D4": 1.966}, {"member": "Ta", "note": "In [Ta(C₆H₄O₂)(OH)₃(H₂O)].", "B3LYP-D4": 2.015}, {"member": "W", "note": "In [WO(C₆H₄O₂)(OH)(H₂O)₂].", "B3LYP-D4": 1.978}]}]}